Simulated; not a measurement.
{"material": "Al₃Sc(111) on Mo₂B(101) (CuAl₂ structure)", "family": "metal films on ceramics with which they would react", "design": {"metal": "Al3Sc(111)", "substrate": "Mo2B(101)"}, "interface": "Al₃Sc(111) on Mo₂B(101) (CuAl₂ structure)", "metal_structure": "L1₂", "model": "A clean film on a clean face, at 0 K. It is strained to a common cell with at least six of its atoms to a layer, and never to a smaller one or a multiple of that, even where the two lattices match, so it usually meets the face at many different sites. The work of adhesion is the work to part them, or twice the metal's surface energy if that is less. The contact angle follows from it by the Young–Dupré equation.", "method": "r²SCAN+rVV10 with PAW at 450 eV, in the DFT code. The learned potential PET-MAD searched for the face's reconstruction and the film's placing, and DFT relaxed the lowest that it found, with the ceramic's lower half held and the film's outer layers rigid. There is no dipole correction. Each material's crystal and surface energy, and an insulator's band edges, were calculated once beforehand, and aren't among this design's timed runs.", "check_against_measurements": {"summary": "This method failed its check. On 45 pairs that would react, changes in the work of adhesion were 1.3 J/m² from those of liquid drops, mostly read at second hand, where 0.45 was allowed and predicting none gives 0.94. Under half of the large changes had the right sign. The drops' works were divided by 0.78, for temperature. A real drop lies on the products of its reaction, while this film lies on the unreacted crystal. The angle was not scored, and the height and any barrier are unchecked.", "properties": {}}, "warnings": ["The film is perfectly ordered, and none of its elements is let gather at a face. Its contact angle is only formal."], "caution": "Some of these results are doubtful; see the notes after them.", "work_of_adhesion_J_per_m2": 3.0, "work_to_part_J_per_m2": 3.75, "work_to_part_before_sides_relax_J_per_m2": 4.69, "work_to_part_by_PET_MAD_J_per_m2": 3.21, "given_back_as_sides_relax_J_per_m2": {"film": 0.72, "ceramic": 0.22}, "contact_angle_degrees": 0, "metal_surface_energy_J_per_m2": 1.5, "ceramic_surface_energy_mean_of_both_faces_J_per_m2": 3.54, "first_layer_above_highest_ceramic_atom_angstrom": 1.79, "first_layer_to_nearest_ceramic_atom": {"Al–Mo": {"least_angstrom": 2.52, "mean_angstrom": 2.63, "film_atoms": 15, "film_atoms_near_the_least": 15, "near_means_within_angstrom": 0.35}, "Al–B": {"least_angstrom": 2.3, "mean_angstrom": 2.94, "film_atoms": 15, "film_atoms_near_the_least": 5, "near_means_within_angstrom": 0.35}, "Sc–Mo": {"least_angstrom": 2.53, "mean_angstrom": 2.74, "film_atoms": 5, "film_atoms_near_the_least": 4, "near_means_within_angstrom": 0.35}, "Sc–B": {"least_angstrom": 2.49, "mean_angstrom": 2.78, "film_atoms": 5, "film_atoms_near_the_least": 4, "near_means_within_angstrom": 0.35}}, "in_the_top_angstrom_of_a_cell_of_the_bare_face": "2 Mo and 1 B", "area_angstrom2": 141.0, "film_principal_strains": [0.0204, -0.0414], "angle_as_laid_between_film_shortest_in_plane_bond_and_face_shortest_repeat_degrees": 8.7, "k_mesh": [5, 1, 1], "crystals": ["Mo₂B is indexed in I4/mcm, with a = 5.530 Å, c = 4.740 Å, as DFT relaxed it. It started from the Crystallography Open Database's entry 1511240, which PET-MAD relaxed first.", "Al₃Sc is indexed in Pm-3m, with a = 4.079 Å, as DFT relaxed it. It started from the Materials Project's entry mp-2121, which PET-MAD relaxed first."], "structure_relaxed_by_PET_MAD": {"cell_angstrom": [[3.344, 4.404, 0.0], [-18.631, 17.618, 0.0], [0.0, 0.0, 29.671]], "elements": ["Mo", "Mo", "Mo", "Mo", "Mo", "Mo", "Mo", "B", "B", "B", "B", "B", "B", "B", "Mo", "Mo", "Mo", "Mo", "Mo", "Mo", "Mo", "Mo", "Mo", "Mo", "Mo", "Mo", "Mo", "Mo", "B", "B", "B", "B", "B", "B", "B", "Mo", "Mo", "Mo", "Mo", "Mo", "Mo", "Mo", "Mo", "Mo", "Mo", "Mo", "Mo", "Mo", "Mo", "B", "B", "B", "B", "B", "B", "B", "Mo", "Mo", "Mo", "Mo", "Mo", "Mo", "Mo", "Mo", "Mo", "Mo", "Mo", "Mo", "Mo", "Mo", "B", "B", "B", "B", "B", "B", "B", "Mo", "Mo", "Mo", "Mo", "Mo", "Mo", "Mo", "Mo", "Mo", "Mo", "Mo", "Mo", "Mo", "Mo", "B", "B", "B", "B", "B", "B", "B", "Mo", "Mo", "Mo", "Mo", "Mo", "Mo", "Mo", "Mo", "Mo", "Mo", "Mo", "Mo", "Mo", "Mo", "B", "B", "B", "B", "B", "B", "B", "Mo", "Mo", "Mo", "Mo", "Mo", "Mo", "Mo", "Al", "Al", "Al", "Al", "Al", "Al", "Al", "Al", "Al", "Al", "Al", "Al", "Al", "Al", "Al", "Sc", "Sc", "Sc", "Sc", "Sc", "Al", "Al", "Al", "Al", "Al", "Al", "Al", "Al", "Al", "Al", "Al", "Al", "Al", "Al", "Al", "Sc", "Sc", "Sc", "Sc", "Sc", "Al", "Al", "Al", "Al", "Al", "Al", "Al", "Al", "Al", "Al", "Al", "Al", "Al", "Al", "Al", "Sc", "Sc", "Sc", "Sc", "Sc", "Al", "Al", "Al", "Al", "Al", "Al", "Al", "Al", "Al", "Al", "Al", "Al", "Al", "Al", "Al", "Sc", "Sc", "Sc", "Sc", "Sc"], "positions_angstrom": [[-12.507, 17.731, 5.5], [-17.079, 17.731, 5.5], [-6.706, 13.327, 5.5], [-11.278, 13.327, 5.5], [0.323, 4.518, 5.5], [-4.249, 4.518, 5.5], [-5.477, 8.922, 5.5], [-11.495, 15.653, 5.777], [-16.067, 15.653, 5.777], [-5.694, 11.248, 5.777], [-10.266, 11.248, 5.777], [1.335, 2.44, 5.777], [0.107, 6.844, 5.777], [-4.465, 6.844, 5.777], [-9.107, 15.027, 5.97], [-13.68, 15.027, 5.97], [-3.307, 10.623, 5.97], [-7.879, 10.623, 5.97], [-14.908, 19.432, 5.97], [-0.85, 1.814, 5.97], [-2.078, 6.218, 5.97], [-10.252, 17.086, 7.101], [-14.825, 17.086, 7.101], [-7.796, 8.277, 7.101], [-9.024, 12.681, 7.101], [2.578, 3.872, 7.101], [-1.995, 3.872, 7.101], [-3.223, 8.277, 7.101], [-12.487, 16.413, 7.365], [-17.059, 16.413, 7.365], [-6.686, 12.009, 7.365], [-11.258, 12.009, 7.365], [0.343, 3.2, 7.365], [-0.885, 7.604, 7.365], [-5.458, 7.604, 7.365], [-11.404, 14.398, 7.744], [-12.633, 18.802, 7.744], [-5.604, 9.994, 7.744], [-10.176, 9.994, 7.744], [-17.205, 18.802, 7.744], [0.197, 5.589, 7.744], [-4.375, 5.589, 7.744], [-9.126, 15.063, 8.937], [-13.699, 15.063, 8.937], [-3.326, 10.659, 8.937], [-7.898, 10.659, 8.937], [-14.927, 19.468, 8.937], [-0.869, 1.85, 8.937], [-2.097, 6.254, 8.937], [-13.785, 17.41, 9.232], [-18.358, 17.41, 9.232], [-7.984, 13.006, 9.232], [-12.557, 13.006, 9.232], [-0.955, 4.197, 9.232], [-2.183, 8.601, 9.232], [-6.756, 8.601, 9.232], [-11.499, 16.851, 9.521], [-16.071, 16.851, 9.521], [-5.698, 12.447, 9.521], [-10.27, 12.447, 9.521], [1.331, 3.638, 9.521], [-3.241, 3.638, 9.521], [-4.47, 8.042, 9.521], [-11.455, 14.515, 10.779], [-12.685, 18.912, 10.772], [-5.644, 10.097, 10.766], [-10.212, 10.109, 10.753], [-17.272, 18.912, 10.739], [0.114, 5.699, 10.771], [-4.436, 5.689, 10.805], [-9.122, 13.903, 10.947], [-13.709, 13.907, 10.97], [-3.328, 9.488, 10.988], [-7.879, 9.488, 10.94], [-14.937, 18.307, 10.951], [2.457, 5.088, 10.923], [-2.13, 5.084, 10.966], [-9.282, 16.273, 11.355], [-13.837, 16.272, 11.367], [-6.787, 7.438, 11.351], [-8.032, 11.857, 11.349], [-15.086, 20.669, 11.334], [-1.066, 3.046, 11.343], [-2.265, 7.436, 11.384], [-11.587, 17.013, 12.564], [-16.174, 16.965, 12.474], [-5.751, 12.578, 12.48], [-10.356, 12.59, 12.505], [1.199, 3.772, 12.466], [-3.382, 3.775, 12.549], [-4.54, 8.15, 12.549], [-10.508, 15.005, 12.987], [-15.101, 14.987, 13.009], [-4.699, 10.544, 12.956], [-9.274, 10.558, 12.986], [-16.344, 19.384, 12.878], [1.015, 6.142, 12.946], [-3.473, 6.177, 13.112], [-12.77, 14.354, 13.14], [-14.004, 18.711, 13.12], [-6.943, 9.884, 13.113], [-8.153, 14.326, 13.086], [0.002, 1.083, 13.068], [-1.217, 5.484, 13.14], [-5.716, 5.43, 13.219], [-9.241, 16.421, 14.419], [-13.982, 16.427, 14.498], [-6.86, 7.555, 14.377], [-8.029, 12.004, 14.277], [-15.167, 20.825, 14.378], [-1.136, 3.071, 14.395], [-2.314, 7.555, 14.78], [-11.486, 15.766, 14.536], [-16.196, 15.818, 14.519], [-5.726, 11.315, 14.394], [-10.225, 11.335, 14.471], [1.2, 2.512, 14.419], [0.016, 6.864, 14.443], [-4.508, 6.894, 14.461], [-10.371, 13.723, 14.865], [-11.742, 18.124, 14.959], [-4.687, 9.293, 14.905], [-9.165, 9.24, 14.916], [-16.376, 18.205, 14.752], [1.002, 4.771, 14.797], [-3.317, 4.8, 14.976], [-9.324, 18.753, 15.937], [-6.097, 13.829, 17.408], [-22.308, 26.243, 17.176], [-16.35, 25.824, 16.901], [-14.163, 18.94, 15.938], [-8.15, 14.471, 15.933], [-3.502, 13.631, 16.54], [-19.734, 26.047, 17.213], [-13.268, 24.727, 16.636], [-11.516, 19.075, 17.32], [-7.628, 16.882, 17.075], [-5.099, 11.394, 16.598], [-17.884, 28.178, 17.127], [-15.394, 23.002, 16.146], [-13.203, 16.888, 17.062], [-10.477, 16.096, 16.995], [-4.743, 16.248, 17.102], [-20.786, 28.579, 16.726], [-18.267, 23.8, 16.896], [-12.972, 21.455, 17.015], [-11.611, 17.805, 19.543], [-5.989, 17.165, 19.459], [-3.616, 11.932, 19.186], [-19.726, 24.276, 19.408], [-13.953, 23.377, 19.166], [-8.886, 17.518, 19.362], [-6.465, 12.298, 19.493], [-19.3, 29.074, 19.363], [-16.761, 23.818, 19.344], [-14.468, 18.443, 19.124], [-10.521, 15.276, 19.63], [-4.744, 14.556, 19.508], [-20.982, 26.936, 19.431], [-15.09, 26.059, 19.334], [-12.83, 20.598, 19.565], [-10.035, 20.121, 19.529], [-7.662, 14.967, 19.384], [-5.267, 9.704, 19.347], [-17.995, 26.425, 19.46], [-15.62, 21.166, 19.402], [-8.923, 15.924, 21.815], [-3.191, 15.043, 21.815], [-19.433, 27.376, 21.815], [-17.044, 22.09, 21.815], [-11.312, 21.209, 21.815], [-11.79, 16.364, 21.815], [-6.057, 15.484, 21.815], [-22.299, 27.816, 21.815], [-16.567, 26.935, 21.815], [-14.178, 21.65, 21.815], [-10.118, 18.567, 21.815], [-7.729, 13.281, 21.815], [-20.627, 30.018, 21.815], [-18.239, 24.733, 21.815], [-12.506, 23.852, 21.815], [-7.251, 18.126, 21.815], [-4.863, 12.841, 21.815], [-21.105, 25.173, 21.815], [-15.372, 24.292, 21.815], [-12.984, 19.007, 21.815], [-8.605, 19.154, 24.17], [-6.216, 13.869, 24.17], [-22.459, 26.201, 24.17], [-16.726, 25.32, 24.17], [-14.338, 20.035, 24.17], [-9.083, 14.309, 24.17], [-3.35, 13.428, 24.17], [-19.592, 25.761, 24.17], [-13.86, 24.88, 24.17], [-11.471, 19.594, 24.17], [-7.411, 16.511, 24.17], [-5.022, 11.226, 24.17], [-17.92, 27.963, 24.17], [-15.532, 22.678, 24.17], [-13.143, 17.392, 24.17], [-10.277, 16.952, 24.17], [-4.544, 16.071, 24.17], [-20.786, 28.403, 24.17], [-18.398, 23.118, 24.17], [-12.665, 22.237, 24.17]]}, "structure_relaxed_by_DFT": {"cell_angstrom": [[3.344, 4.404, 0.0], [-18.631, 17.618, 0.0], [0.0, 0.0, 29.671]], "elements": ["Mo", "Mo", "Mo", "Mo", "Mo", "Mo", "Mo", "B", "B", "B", "B", "B", "B", "B", "Mo", "Mo", "Mo", "Mo", "Mo", "Mo", "Mo", "Mo", "Mo", "Mo", "Mo", "Mo", "Mo", "Mo", "B", "B", "B", "B", "B", "B", "B", "Mo", "Mo", "Mo", "Mo", "Mo", "Mo", "Mo", "Mo", "Mo", "Mo", "Mo", "Mo", "Mo", "Mo", "B", "B", "B", "B", "B", "B", "B", "Mo", "Mo", "Mo", "Mo", "Mo", "Mo", "Mo", "Mo", "Mo", "Mo", "Mo", "Mo", "Mo", "Mo", "B", "B", "B", "B", "B", "B", "B", "Mo", "Mo", "Mo", "Mo", "Mo", "Mo", "Mo", "Mo", "Mo", "Mo", "Mo", "Mo", "Mo", "Mo", "B", "B", "B", "B", "B", "B", "B", "Mo", "Mo", "Mo", "Mo", "Mo", "Mo", "Mo", "Mo", "Mo", "Mo", "Mo", "Mo", "Mo", "Mo", "B", "B", "B", "B", "B", "B", "B", "Mo", "Mo", "Mo", "Mo", "Mo", "Mo", "Mo", "Al", "Al", "Al", "Al", "Al", "Al", "Al", "Al", "Al", "Al", "Al", "Al", "Al", "Al", "Al", "Sc", "Sc", "Sc", "Sc", "Sc", "Al", "Al", "Al", "Al", "Al", "Al", "Al", "Al", "Al", "Al", "Al", "Al", "Al", "Al", "Al", "Sc", "Sc", "Sc", "Sc", "Sc", "Al", "Al", "Al", "Al", "Al", "Al", "Al", "Al", "Al", "Al", "Al", "Al", "Al", "Al", "Al", "Sc", "Sc", "Sc", "Sc", "Sc", "Al", "Al", "Al", "Al", "Al", "Al", "Al", "Al", "Al", "Al", "Al", "Al", "Al", "Al", "Al", "Sc", "Sc", "Sc", "Sc", "Sc"], "positions_angstrom": [[-12.507, 17.731, 5.5], [-17.079, 17.731, 5.5], [-6.706, 13.327, 5.5], [-11.278, 13.327, 5.5], [0.323, 4.518, 5.5], [-4.249, 4.518, 5.5], [-5.477, 8.922, 5.5], [-11.495, 15.653, 5.777], [-16.067, 15.653, 5.777], [-5.694, 11.248, 5.777], [-10.266, 11.248, 5.777], [1.335, 2.44, 5.777], [0.107, 6.844, 5.777], [-4.465, 6.844, 5.777], [-9.107, 15.027, 5.97], [-13.68, 15.027, 5.97], [-3.307, 10.623, 5.97], [-7.879, 10.623, 5.97], [-14.908, 19.432, 5.97], [-0.85, 1.814, 5.97], [-2.078, 6.218, 5.97], [-10.252, 17.086, 7.101], [-14.825, 17.086, 7.101], [-7.796, 8.277, 7.101], [-9.024, 12.681, 7.101], [2.578, 3.872, 7.101], [-1.995, 3.872, 7.101], [-3.223, 8.277, 7.101], [-12.487, 16.413, 7.365], [-17.059, 16.413, 7.365], [-6.686, 12.009, 7.365], [-11.258, 12.009, 7.365], [0.343, 3.2, 7.365], [-0.885, 7.604, 7.365], [-5.458, 7.604, 7.365], [-11.404, 14.398, 7.744], [-12.633, 18.802, 7.744], [-5.604, 9.994, 7.744], [-10.176, 9.994, 7.744], [-17.205, 18.802, 7.744], [0.197, 5.589, 7.744], [-4.375, 5.589, 7.744], [-9.126, 15.063, 8.937], [-13.699, 15.063, 8.937], [-3.326, 10.659, 8.937], [-7.898, 10.659, 8.937], [-14.927, 19.468, 8.937], [-0.869, 1.85, 8.937], [-2.097, 6.254, 8.937], [-13.785, 17.41, 9.232], [-18.358, 17.41, 9.232], [-7.984, 13.006, 9.232], [-12.557, 13.006, 9.232], [-0.955, 4.197, 9.232], [-2.183, 8.601, 9.232], [-6.756, 8.601, 9.232], [-11.499, 16.851, 9.521], [-16.071, 16.851, 9.521], [-5.698, 12.447, 9.521], [-10.27, 12.447, 9.521], [1.331, 3.638, 9.521], [-3.241, 3.638, 9.521], [-4.47, 8.042, 9.521], [-11.444, 14.501, 10.783], [-12.675, 18.902, 10.774], [-5.637, 10.086, 10.77], [-10.205, 10.099, 10.763], [-17.266, 18.896, 10.748], [0.126, 5.682, 10.773], [-4.425, 5.68, 10.811], [-9.102, 13.891, 10.933], [-13.689, 13.89, 10.954], [-3.308, 9.476, 10.973], [-7.864, 9.479, 10.923], [-14.918, 18.295, 10.937], [2.475, 5.074, 10.916], [-2.104, 5.068, 10.948], [-9.278, 16.258, 11.35], [-13.837, 16.257, 11.348], [-6.789, 7.427, 11.337], [-8.037, 11.85, 11.339], [-15.09, 20.658, 11.326], [-1.063, 3.029, 11.332], [-2.25, 7.425, 11.37], [-11.575, 16.974, 12.547], [-16.163, 16.932, 12.459], [-5.738, 12.541, 12.454], [-10.337, 12.559, 12.501], [1.205, 3.726, 12.462], [-3.367, 3.736, 12.535], [-4.524, 8.127, 12.541], [-10.496, 14.972, 12.98], [-15.084, 14.957, 12.997], [-4.688, 10.511, 12.941], [-9.252, 10.523, 12.955], [-16.332, 19.363, 12.882], [1.028, 6.111, 12.932], [-3.464, 6.141, 13.082], [-12.758, 14.324, 13.12], [-13.99, 18.678, 13.105], [-6.932, 9.851, 13.1], [-8.146, 14.303, 13.099], [0.015, 1.049, 13.071], [-1.214, 5.457, 13.132], [-5.709, 5.408, 13.21], [-9.225, 16.404, 14.397], [-13.972, 16.4, 14.478], [-6.848, 7.535, 14.347], [-8.016, 11.984, 14.269], [-15.129, 20.8, 14.366], [-1.114, 3.061, 14.367], [-2.283, 7.535, 14.687], [-11.48, 15.735, 14.505], [-16.177, 15.775, 14.49], [-5.718, 11.308, 14.366], [-10.218, 11.32, 14.472], [1.235, 2.49, 14.4], [0.038, 6.847, 14.431], [-4.494, 6.881, 14.444], [-10.379, 13.697, 14.851], [-11.739, 18.085, 14.928], [-4.706, 9.264, 14.898], [-9.194, 9.216, 14.879], [-16.366, 18.158, 14.724], [0.998, 4.741, 14.77], [-3.35, 4.776, 14.972], [-9.322, 18.73, 15.903], [-6.088, 13.782, 17.387], [-22.322, 26.217, 17.142], [-16.348, 25.764, 16.888], [-14.176, 18.93, 15.943], [-8.156, 14.478, 15.96], [-3.533, 13.634, 16.469], [-19.756, 25.995, 17.168], [-13.273, 24.716, 16.593], [-11.488, 19.077, 17.261], [-7.637, 16.924, 17.084], [-5.109, 11.372, 16.578], [-17.894, 28.164, 17.081], [-15.409, 22.982, 16.116], [-13.187, 16.889, 17.03], [-10.494, 16.096, 16.953], [-4.799, 16.238, 17.063], [-20.796, 28.535, 16.692], [-18.276, 23.738, 16.889], [-12.97, 21.444, 16.994], [-11.66, 17.824, 19.506], [-6.014, 17.16, 19.45], [-3.627, 11.909, 19.2], [-19.754, 24.267, 19.392], [-13.987, 23.342, 19.149], [-8.919, 17.508, 19.359], [-6.501, 12.286, 19.481], [-19.308, 29.058, 19.331], [-16.783, 23.802, 19.343], [-14.484, 18.443, 19.088], [-10.536, 15.288, 19.594], [-4.776, 14.545, 19.492], [-21.005, 26.906, 19.395], [-15.124, 26.053, 19.324], [-12.855, 20.6, 19.545], [-10.052, 20.114, 19.469], [-7.673, 14.959, 19.322], [-5.299, 9.698, 19.273], [-18.014, 26.404, 19.383], [-15.654, 21.138, 19.362], [-8.955, 15.925, 21.782], [-3.223, 15.044, 21.782], [-19.465, 27.376, 21.782], [-17.076, 22.091, 21.782], [-11.344, 21.21, 21.782], [-11.822, 16.365, 21.782], [-6.089, 15.484, 21.782], [-22.331, 27.817, 21.782], [-16.599, 26.936, 21.782], [-14.21, 21.651, 21.782], [-10.15, 18.568, 21.782], [-7.761, 13.282, 21.782], [-20.659, 30.019, 21.782], [-18.271, 24.734, 21.782], [-12.538, 23.853, 21.782], [-7.283, 18.127, 21.782], [-4.895, 12.842, 21.782], [-21.137, 25.174, 21.782], [-15.404, 24.293, 21.782], [-13.016, 19.008, 21.782], [-8.637, 19.155, 24.138], [-6.248, 13.87, 24.138], [-22.49, 26.202, 24.138], [-16.758, 25.321, 24.138], [-14.369, 20.036, 24.138], [-9.114, 14.31, 24.138], [-3.382, 13.429, 24.138], [-19.624, 25.761, 24.138], [-13.892, 24.88, 24.138], [-11.503, 19.595, 24.138], [-7.442, 16.512, 24.138], [-5.054, 11.227, 24.138], [-17.952, 27.964, 24.138], [-15.564, 22.678, 24.138], [-13.175, 17.393, 24.138], [-10.309, 16.953, 24.138], [-4.576, 16.072, 24.138], [-20.818, 28.404, 24.138], [-18.43, 23.119, 24.138], [-12.697, 22.238, 24.138]]}, "work_of_adhesion_is_capped": "The calculated work to part is larger than the metal's own work of cohesion, so the work of adhesion is the latter. The work to part is the interface's, and a margin of under about 0.1 J/m² doesn't settle which would break first.", "notes_on_the_results": {"warnings": ["The first layer's atoms have moved sideways against one another by 0.6 Å in rms, so that layer has turned or rearranged under the rest of the film, and the results are for that structure. In PET-MAD this placing takes 3.21 J/m² to part, against a median of 3.07 for all 16.", "By PET-MAD's energies of known phases, these two would react, by 0.08 eV an atom. This is their contact before any new phase has grown."]}, "run_times": ["search of a film's placings with PET-MAD (206 atoms): 219 s on 16 vCPUs (AMD EPYC).", "r²SCAN+rVV10 relaxation of a slab, 5 runs (80 to 206 atoms): 80 to 802 s each on 16 vCPUs (Intel Xeon)."]}